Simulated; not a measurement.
{"property": "core-level binding energies and their shifts (XPS)", "surface": "α-cristobalite SiO₂(101) with 4.9 single silanols per nm²", "species": "What this step leaves on the surface.", "step": "Ligand swap with a co-reactant, on α-cristobalite SiO₂(101) with 4.9 single silanols per nm²: first BiCl₃ binds at O–H and loses Cl as HCl; and in this step Sb(SiMe₃)₃ binds to the grafted group, whose Cl leaves with one SiMe₃", "equation": "O–BiCl₂* + Sb(SiMe₃)₃ → O–BiCl(Sb(SiMe₃)₂)* + SiMe₃Cl", "notation": "A star marks what is bound to the surface. The atoms before a grafted atom count the surface's hydrogens that its ligands have taken, and it may be bonded to more. SiMe₃ is trimethylsilyl.", "molecules": ["BiCl₃, bismuth trichloride", "Sb(SiMe₃)₃, tris(trimethylsilyl)antimony"], "structure_from": "r²SCAN+rVV10 in our DFT code relaxed it, after a search with a learned potential. In that functional the step's energy is -0.97 eV, where a negative one is downhill. That doesn't show that the step occurs, and the product may have lower forms.", "series": ["Core levels after a step on α-cristobalite SiO₂(101) with 4.9 single silanols per nm²: first MCl₃ binds at O–H and loses Cl as HCl; and in this step Sb(SiMe₃)₃ binds to the grafted group, whose Cl leaves with one SiMe₃, changing the central atom M", "Core levels after a step on α-cristobalite SiO₂(101) with 4.9 single silanols per nm²: first BiCl₃ binds at O–H and loses Cl as HCl; and in this step a molecule binds to the grafted group, whose Cl leaves with one SiMe₃, changing the molecule"], "slab": "The slab was cut from the bulk crystal, with two sheets of tetrahedra. Its lowest layers are held at the bulk's places, and their cut bonds are capped with H. Its top was annealed with the learned potential PET-MAD-S 1.6, and r²SCAN+rVV10 then chose among several forms. Here its cell has 64 O, 34 Si, 33 H, Bi, Cl, Sb and 6 C in all, on 1.63 nm², which makes 0.61 of the added species per nm².", "definition": "A binding energy is the energy that takes one electron out of that atom's core shell, with the other electrons relaxed and the nuclei held, as in the main line of an X-ray photoelectron spectrum (XPS). It counts from the clean face's vacuum level, with the substrate's own lines held where they are on the clean face, as spectra are aligned in practice. A measured spectrum counts from the sample's Fermi level, and so lies several eV lower, so it's the distances between the lines here, the substrate's included, that compare with one. A shift is this line less the other, so that a positive one is a higher binding energy. Its initial-state part is the change in the depth of the shell's Kohn–Sham level without a hole, and its final-state part is the rest, which is negative where the hole is better screened. Satellites, multiplets and vibrations are left out.", "method": "Plane-wave PAW DFT in VASP 6.6.1, in r²SCAN, HSE06 and PBEsol, all on that one structure, with a cutoff of 450 eV, real-space projectors, Gaussian smearing of 0.05 eV, the Γ point, and the Coulomb kernel cut off across the vacuum. The PAW files are O, Si_GW, H, Bi_d, Cl_GW, Sb_d_GW and C. Each energy is the difference of two self-consistent total energies, with and without the hole (ΔSCF). The hole is spherical and has no spin, and the rest of the core is frozen. The runs have no spin. The electron leaves the slab. Our own classical correction turns the thin slab, with a hole in every cell, into a thick solid with one hole. It treats the hole as a charge in a layered dielectric (after Komsa and Pasquarello, Phys. Rev. Lett. 110, 095505, 2013), whose permittivity is the slab's own answer to a field in r²SCAN. With a hole the bands' fillings are held, with few or no empty bands, so VASP's warnings of too few bands and of their order are expected. The energy is minimised until a step gains under 3 meV, or for at most 16 steps (twice, if those still gain over 30), in PBEsol from the ground state's orbitals, and then in each other functional from the last one's. That aims at the state which grows out of the ground state, though where the hole pulls an empty level down, electrons can drift into it. Charges are Bader's, from critic2, and count the hole's own. They're only a rough guide to a shift, since a hole makes its atom's basin swell, and the border between two atoms of one element moves easily. So a species' gain of Bader electrons overstates what the hole draws from the slab, most of all where its atom is bonded to the surface. A bond here is a distance within about 0.4 Å of the sum of two covalent radii. For H that is 0.3 Å, so a line's fragment may be named without an H that bridges to the surface.", "scale": "The calculation gives only differences, so each functional is made to match one measured line of each element, which no shift depends on: Bi 4f7/2 at 157 eV from the Fermi level in bismuth (as given by the X-Ray Data Booklet), with HSE06 made to match r²SCAN on BiMe3 gas instead; Sb 3d5/2 at 528.2 eV from the Fermi level in antimony (as given by the X-Ray Data Booklet), with HSE06 made to match r²SCAN on SbH3 gas instead; Si 2p3/2 at 107.1 eV in SiH4 gas (our estimate from the 107.3 eV that Ozaki et al., 2016 give for Si 2p, which we take for the doublet's centre); Cl 2p3/2 at 207.39 eV in HCl gas (as given by Beach, 1985); C 1s at 290.84 eV in CH4 gas (as given by Wang and Chong, 2025); O 1s at 539.9 eV in H2O gas (as given by Ozaki et al., 2016). ", "known_errors": "Our lab check was on OH, water and small molecules on oxides, half of them on TiO₂. r²SCAN missed 14 measured shifts between two lines of one element in one sample by 0.30 eV on average, or 11% of their mean size (HSE06 by 0.31 eV and PBEsol by 0.29 eV), and by 1.1 at most, and had the right sign in 14 of the 14 of 0.2 eV or more. It missed 4 distances between lines of unlike elements by 0.34 eV on average, or 0.16% (HSE06 by 0.26 eV and PBEsol by 0.53 eV), and by 0.5 at most. That met our own marks. It had no case like this one, with such a species on this sort of substrate, so these values' errors may be larger. The scale of Bi and Sb is set in a metallic crystal, and carries over to other materials less well. On such scales r²SCAN's binding energies of gases were off from measurements by -0.1 to +0.1 eV for Sn, -1.2 to -0.3 eV for Ti, -1.1 to -0.3 eV for Cr, +0.3 to +0.4 eV for Fe and +0.2 to +0.9 eV for Co (at most 0.3%), and no other element was tested. A distance between such a line and another element's has that error too, and shifts between like compounds should be surer. On the molecules by which we chose the PAW files, r²SCAN's shifts differed on average from those of all-electron PySCF, whose whole core relaxes, by 0.07 eV for Bi (2%; 3 molecules; 0.15 eV in the final-state part alone), 0.01 eV for Sb (0%; 3 molecules; 0.03 eV in the final-state part alone), 0.18 eV for Si (7%; 6 molecules; 0.11 eV in the final-state part alone), 0.09 eV for Cl (3%; 7 molecules; 0.03 eV in the final-state part alone), 0.05 eV for C (1%; 10 molecules; 0.03 eV in the final-state part alone) and 0.03 eV for O (2%; 8 molecules; 0.05 eV in the final-state part alone). In tests on a few insulators and semiconductors, a line moved by 0.03 eV on average and 0.16 at most with the holes twice as far apart, at the same coverage (21 holes, in PBEsol); by 0.03 eV on average and 0.10 at most with a thicker slab (9 holes, in PBEsol); by 0.01 eV on average and 0.08 at most with a finer k-mesh (15 holes, in PBEsol); by 0.03 eV on average and 0.13 at most with a cutoff of 600 eV and exact projectors (9 holes, in r²SCAN). Between our thin slabs of one compound, the distance of the substrate's own lines from each other varies by up to about 0.4 eV (0.7 in SrTiO₃). No shift of a surface species from a free molecule was checked against measurements, and such a one also has the error of the face's vacuum level. The lines are for this coverage, and include the field of the species in the other cells. In three PBEsol tests outside metals, a quarter of the coverage moved a line by 0.14 to 0.37 eV, or 14 to 27% of the species' change to the vacuum level. A line also depends on its structure: bonds 0.02 Å shorter moved one molecule's Hf 4f by 0.22 eV.", "substrate": {"about": "Its own lines are of a hole on one atom near the clean slab's middle, which is only 4 Å under its outermost atoms, moved by their initial-state shifts to the mean of that element's atoms there.", "binding_energy_eV": {"Si 2p3/2": {"r²SCAN": 108.64, "HSE06": 108.69, "PBEsol": 108.4}, "O 1s": {"r²SCAN": 537.97, "HSE06": 537.95, "PBEsol": 537.94}}, "electronic_permittivity_in_the_slab's_middle_in_r²SCAN": 2.2, "change_of_the_vacuum_level_from_the_clean_face's_in_r²SCAN_eV": -0.58}, "lines": [{"line": "Bi 4f7/2", "atom": "Bi1", "which_is": "Bi in C6H18BiClSbSi2, bonded to Cl and Sb, and to O of the surface", "atoms_like_it_with_itself": 1, "bond_lengths_ang": {"Cl": [2.56], "Sb": [2.92], "surface O": [2.07]}, "height_over_the_clean_face's_outermost_heavy_atom_ang": 1.2, "doubt": "Its energy was slow to settle, probably as electrons drifted into a level that the hole pulls down. So every functional's value may include some or all of that transfer, and a measured line may be split, or lie higher. ", "binding_energy_eV": {"r²SCAN": 164.51, "HSE06": 164.6, "PBEsol": 164.39}, "shifts": [{"from": "free BiCl3's Bi bonded to 3 Cl", "eV": {"r²SCAN": -2.2, "HSE06": -2.2, "PBEsol": -2.18}, "initial-state_part_in_r²SCAN_eV": -0.91, "final-state_part_in_r²SCAN_eV": -1.29}], "in_r²SCAN": {"bader_charge_without_and_with_the_hole_e": [1.36, 1.48], "species'_gain_of_bader_electrons_with_the_hole": 0.22, "correction_for_the_hole's_images_already_included_eV": 2.26}}, {"line": "Sb 3d5/2", "atom": "Sb2", "which_is": "Sb in C6H18BiClSbSi2, bonded to 2 Si and Bi", "atoms_like_it_with_itself": 1, "bond_lengths_ang": {"Si": [2.58, 2.59], "Bi": [2.92]}, "height_over_the_clean_face's_outermost_heavy_atom_ang": 2.2, "doubt": "Its energy was slow to settle, probably as electrons drifted into a level that the hole pulls down. So every functional's value may include some or all of that transfer, and a measured line may be split, or lie higher. ", "binding_energy_eV": {"r²SCAN": 533.15, "HSE06": 533.21, "PBEsol": 533.23}, "shifts": [{"from": "free Sb(SiMe3)3's Sb bonded to 3 Si", "eV": {"r²SCAN": 0.19, "HSE06": 0.22, "PBEsol": 0.18}, "initial-state_part_in_r²SCAN_eV": 1.0, "final-state_part_in_r²SCAN_eV": -0.81}], "in_r²SCAN": {"bader_charge_without_and_with_the_hole_e": [-0.5, -0.68], "species'_gain_of_bader_electrons_with_the_hole": 0.14, "correction_for_the_hole's_images_already_included_eV": 2.3}}, {"line": "Si 2p3/2", "atom": "Si3", "which_is": "Si in C6H18BiClSbSi2, bonded to 3 C and Sb", "atoms_like_it_with_itself": 2, "bond_lengths_ang": {"C": [1.86, 1.87, 1.87], "Sb": [2.59]}, "height_over_the_clean_face's_outermost_heavy_atom_ang": 2.7, "doubt": "Its energy was slow to settle, probably as electrons drifted into a level that the hole pulls down. So every functional's value may include some or all of that transfer, and a measured line may be split, or lie higher. ", "binding_energy_eV": {"r²SCAN": 105.38, "HSE06": 105.42, "PBEsol": 105.45}, "shifts": [{"from": "the substrate's own line", "eV": {"r²SCAN": -3.27, "HSE06": -3.27, "PBEsol": -2.95}, "initial-state_part_in_r²SCAN_eV": -2.11, "final-state_part_in_r²SCAN_eV": -1.16}, {"from": "free Sb(SiMe3)3's Si bonded to 3 C and Sb", "eV": {"r²SCAN": 0.03, "HSE06": 0.04, "PBEsol": 0.05}, "initial-state_part_in_r²SCAN_eV": 0.57, "final-state_part_in_r²SCAN_eV": -0.54}], "in_r²SCAN": {"bader_charge_without_and_with_the_hole_e": [2.33, 1.28], "species'_gain_of_bader_electrons_with_the_hole": 0.09, "range_of_the_like_atoms'_initial-state_shifts_from_this_one_eV": [0.0, 0.24], "correction_for_the_hole's_images_already_included_eV": 2.31}}, {"line": "Cl 2p3/2", "atom": "Cl4", "which_is": "Cl in C6H18BiClSbSi2, bonded to Bi", "atoms_like_it_with_itself": 1, "bond_lengths_ang": {"Bi": [2.56]}, "hydrogen_bonds": ["accepted from O, 2.59 Å from the H"], "height_over_the_clean_face's_outermost_heavy_atom_ang": 2.3, "doubt": "Its energy was slow to settle, probably as electrons drifted into a level that the hole pulls down. So every functional's value may include some or all of that transfer, and a measured line may be split, or lie higher. ", "binding_energy_eV": {"r²SCAN": 203.98, "HSE06": 203.97, "PBEsol": 204.05}, "shifts": [{"from": "free BiCl3's Cl bonded to Bi", "eV": {"r²SCAN": -1.39, "HSE06": -1.4, "PBEsol": -1.37}, "initial-state_part_in_r²SCAN_eV": -0.5, "final-state_part_in_r²SCAN_eV": -0.89}], "in_r²SCAN": {"bader_charge_without_and_with_the_hole_e": [-0.63, 0.05], "species'_gain_of_bader_electrons_with_the_hole": 0.14, "correction_for_the_hole's_images_already_included_eV": 2.28}}, {"line": "C 1s", "atom": "C5", "which_is": "C in C6H18BiClSbSi2, bonded to 3 H and Si", "atoms_like_it_with_itself": 6, "bond_lengths_ang": {"H": [1.09, 1.09, 1.09], "Si": [1.87]}, "height_over_the_clean_face's_outermost_heavy_atom_ang": 2.9, "doubt": "Its energy was slow to settle, probably as electrons drifted into a level that the hole pulls down. So every functional's value may include some or all of that transfer, and a measured line may be split, or lie higher. ", "binding_energy_eV": {"r²SCAN": 289.42, "HSE06": 289.46, "PBEsol": 289.48}, "shifts": [{"from": "free Sb(SiMe3)3's C bonded to 3 H and Si", "eV": {"r²SCAN": -0.1, "HSE06": -0.08, "PBEsol": -0.09}, "initial-state_part_in_r²SCAN_eV": 0.42, "final-state_part_in_r²SCAN_eV": -0.52}], "in_r²SCAN": {"bader_charge_without_and_with_the_hole_e": [-0.73, -1.38], "species'_gain_of_bader_electrons_with_the_hole": 0.08, "range_of_the_like_atoms'_initial-state_shifts_from_this_one_eV": [-0.29, 0.43], "correction_for_the_hole's_images_already_included_eV": 2.32}}, {"line": "O 1s", "atom": "O6", "which_is": "surface O bonded to Si, and to Bi of the species", "atoms_like_it_with_itself": 1, "bond_lengths_ang": {"Si": [1.59], "species Bi": [2.07]}, "height_over_the_clean_face's_outermost_heavy_atom_ang": -0.4, "doubt": "Its energy was slow to settle, probably as electrons drifted into a level that the hole pulls down. So every functional's value may include some or all of that transfer, and a measured line may be split, or lie higher. ", "binding_energy_eV": {"r²SCAN": 536.27, "HSE06": 536.22, "PBEsol": 536.33}, "shifts": [{"from": "the substrate's own line", "eV": {"r²SCAN": -1.7, "HSE06": -1.73, "PBEsol": -1.62}, "initial-state_part_in_r²SCAN_eV": -0.66, "final-state_part_in_r²SCAN_eV": -1.04}], "in_r²SCAN": {"bader_charge_without_and_with_the_hole_e": [-1.45, -0.85], "correction_for_the_hole's_images_already_included_eV": 2.19}}], "agreement_of_the_functionals": {"shifts_whose_sign_they_agree_on": 5, "shifts_whose_sign_they_disagree_on": 0, "other_shifts_within_0.1_eV_of_zero_in_one_or_more": 2, "their_mean_span": "0.08 eV, or 6% of the shifts' mean size"}, "clean_face's_top_atoms'_binding_energies_in_r²SCAN_eV": ["O bonded to H and Si, 0.3 Å deep: 538.52", "Si bonded to 4 O, 1.4 Å deep: 108.74", "O bonded to 2 Si, 1.3 Å deep: 538.13", "Si bonded to 4 O, 1.8 Å deep: 108.64", "O bonded to 2 Si, 1.9 Å deep: 538.04", "Si bonded to 4 O, 2.3 Å deep: 108.73", "O bonded to 2 Si, 2.9 Å deep: 537.98", "Si bonded to 4 O, 2.9 Å deep: 108.63"], "structure": {"about": "In Å, with z along the outward normal. The atoms with lines are numbered, and the rest of the species and the slab's nearest atoms follow.", "cell_ang": [[12.857, 0.0, 0.0], [-2.052, 12.692, 0.0], [0.0, 0.0, 25.0]], "atoms": ["Bi1 0.00 0.00 0.00", "Sb2 0.40 -2.72 0.99", "Si3 -2.05 -3.46 1.43", "Cl4 -2.23 0.65 1.06", "C5 -1.94 -5.31 1.69", "O6 -1.06 -0.63 -1.67", "C 2.39 -0.27 2.73", "Si 1.38 -1.79 3.19", "C 2.52 -3.08 3.92", "C 0.10 -1.29 4.46", "H 3.03 0.02 3.57", "H 3.03 -0.43 1.86", "H 1.75 0.60 2.52", "H 1.98 -4.00 4.16", "H 3.32 -3.34 3.22", "H 2.98 -2.71 4.84", "H 0.59 -0.78 5.29", "H -0.65 -0.61 4.04", "H -0.43 -2.15 4.86", "C -2.86 -2.66 2.91", "C -3.00 -3.04 -0.12", "H -2.84 -1.57 2.84", "H -3.90 -2.98 2.94", "H -2.39 -2.95 3.85", "H -4.01 -3.46 -0.07", "H -3.10 -1.96 -0.24", "H -2.52 -3.44 -1.01", "H -2.95 -5.73 1.77", "H -1.39 -5.55 2.60", "H -1.45 -5.79 0.84", "Si -1.09 -1.37 -3.07", "O -1.36 -5.12 -2.54", "H -1.88 2.44 -0.78", "O -0.48 -0.37 -4.20", "O -2.59 -1.82 -3.48", "O -6.45 -3.60 -1.12", "O -0.23 -2.76 -3.08", "O -3.01 -6.79 -1.20", "H 2.10 -3.85 -0.92", "O 2.52 -0.51 -1.20", "H -2.60 -7.64 -1.00", "O -3.94 -5.22 -3.01", "O -5.07 -1.95 -2.57", "Si -2.64 -6.09 -2.63", "H -4.49 1.81 -0.80", "O -1.05 2.82 -1.09", "H -6.89 -4.45 -1.05", "H 2.74 -1.45 -1.17", "Si 0.26 1.07 -4.11", "O 1.44 1.05 -2.99", "O -3.93 0.38 -3.13", "Si -0.36 -4.30 -3.52", "Si -6.34 -2.95 -2.60", "O -0.75 2.25 -3.70"]}, "run_times": ["the ground state of a slab in VASP, in PBEsol and then r²SCAN and then HSE06, with its answer to a field (140 atoms): 4,547 s on 16 vCPUs (Intel Xeon).", "a core hole of a slab in VASP, in PBEsol and then r²SCAN and then HSE06, 6 runs (140 atoms): 1,188 to 2,130 s each on 16 vCPUs (AMD EPYC, Intel Xeon)."]}